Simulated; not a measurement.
{"formula": "La3Pd3Au2", "space_group": "P-62m", "property": "electric field gradients and quadrupole couplings", "method": {"name": "r²SCAN", "program": "our DFT code", "known_error": "These runs use's own PAW data, which differ from the ground state's."}, "notes": ["The gradients are for atoms at rest. Vzz is the tensor's principal value of largest size. A coupling is the size of eQVzz/h, for the isotope's tabulated quadrupole moment Q (Stone, IAEA, INDC(NDS)-0833, 2021).", "Spin–orbit coupling is left out, which can move the gradients at and beside Au. In our tests it moved some heavy elements' by next to nothing, and Bi's in Bi₂Se₃ by over half."], "caution": "Some of these results are doubtful; see the notes after them.", "values": {"sites": {"La": {"Vzz_1e21_V_per_m2": -4.54, "asymmetry": 0.26, "isotope": "139La", "quadrupole_coupling_size_MHz": 22.6, "highest_NQR_line_MHz": 4.81}, "Pd": {"Vzz_1e21_V_per_m2": -20.3, "asymmetry": 0.55, "isotope": "105Pd", "quadrupole_coupling_size_MHz": 324, "highest_NQR_line_MHz": 92.4}, "Au": {"Vzz_1e21_V_per_m2": 29.0, "asymmetry": 0.0, "Vzz_axis": "along c", "isotope": "197Au", "quadrupole_coupling_size_MHz": 383, "highest_NQR_line_MHz": 192}}}, "structure": {"cell": {"a": 7.294, "c": 4.095}, "sites": [["La", "3f", 0.3373, 0, 0], ["Pd", "3g", 0.7729, 0, 0.5], ["Au", "2d", "1/3", "2/3", 0.5]], "relaxed_in": "r²SCAN", "starting_structure": "a calculated one, made by putting other elements into a structure from the Materials Project or the Crystallography Open Database and relaxing it with the learned potential PET-OMat"}, "ground_state": {"method": "r²SCAN", "program": "our DFT code", "energy_above_hull_meV_per_atom": 0, "magnetic_order": "none"}, "notes_on_the_results": {"notes": ["By Löwdin's projections in our DFT code, Au's d orbitals hold 9.60 electrons, and dxy + dx²−y² − (dxz + dyz)/2 − dz² is +0.02, with z along the axis of Vzz. These counts move charge from anions to cations, so they compare only between sites with like neighbours, and to about 0.03 electron. A positive imbalance makes Vzz more positive, but uneven p orbitals, which aren't counted, often outweigh it.", "The gradient at Pd is what is left of large parts that cancel. In our repeats of gradients over 0.3 × 10²¹ V/m² that passed our other checks, our DFT code's and VASP's sizes differed by over a quarter at 3 of 36 sites of Pd.", "The gradient at Au is less sure than the known error says. Those of linear gold(I) were 11 to 38% too small, and those of square-planar gold(III) up to 1.9 mm/s off, most of all where the measured one is near zero.", "At La and Pd, a coarser mesh of k-points may change the gradient by up to a quarter, or by 0.04 × 10²¹ V/m² where it is small."]}, "run_times": {"this_property": ["Our DFT code, r²SCAN single point with electric field gradients (8 atoms, 2,420 k-points): 3.4 min on 4 vCPUs (Intel Xeon).", "Our DFT code, r²SCAN single point with electric field gradients on a coarser k-mesh as a check (8 atoms, 1,296 k-points): 62 s on 4 vCPUs (Intel Xeon).", "Our DFT code, r²SCAN single point (8 atoms, 588 k-points): 31 s on 4 vCPUs (AMD EPYC).", "Together these used 20 vCPU-minutes."]}}